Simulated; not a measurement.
{"formula": "Ca4Se3S", "space_group": "P4/mmm", "property": "Seebeck coefficient against doping and temperature", "of": {"carriers": "electrons"}, "method": {"name": "Boltzmann equation at a constant relaxation time, on HSE06's bands with spin–orbit coupling, as our own script fitted them to its levels and r²SCAN's", "program": "The DFT code and BoltzTraP2 26.3.1", "known_error": "In our only tests with gaps over 1 eV in r²SCAN, on three oxides and TiCoSb, whose gaps reach 2.2 eV, it fell short of all 14 measured coefficients, typically by a third. Our checks add no k-points between the lines that a note describes, so a value can occasionally be off by several times what they show, above all where many bands cross near an edge, as in a supercell."}, "notes": ["Each mass is that of one parabolic band with as many electrons and the same conductivity or Seebeck coefficient.", "The values without an axis are for grains of all orientations side by side.", "While one sign of carrier conducts, the coefficient depends on how the relaxation time changes with energy, and not on its length. The second set of values has scattering in proportion to the density of states, which in doped crystals missed measurements by more, nearly always falling short, and sometimes had the wrong sign.", "The highest power factor is sought among the dopings of 10¹⁷ to 10²¹ per cm³ that give the coefficient the carriers' own sign, and leave the Fermi level within 0.5 eV of the gap.", "Doping only moves the Fermi level in the static crystal's bands, which is crude at 10²¹ per cm³. Phonon drag and polarons are left out, and whether the crystal can be so doped or so heated isn't calculated.", "The remaining notes are on the crystal's structure and ground state.", "The gap in r²SCAN+rVV10 is typically 20 to 30% too narrow, by our tests."], "structure": {"cell": {"a": 4.139, "c": 11.698}, "sites": [["Ca", "1a", 0, 0, 0], ["Ca", "1b", 0, 0, 0.5], ["Ca", "2h", 0.5, 0.5, 0.2556], ["Se", "1c", 0.5, 0.5, 0], ["Se", "2g", 0, 0, 0.2518], ["S", "1d", 0.5, 0.5, 0.5]], "relaxed_in": "r²SCAN+rVV10", "starting_structure": "a calculated one from the Open Quantum Materials Database"}, "values": {"net_doping_per_cm3": [1e+18, 1e+19, 1e+20, 1e+21], "seebeck_coefficient_microvolt_per_K": {"300 K": [-489, -294, -120, -30], "600 K": [-579, -382, -193, -59], "900 K": [-632, -434, -242, -86]}, "seebeck_coefficient_with_scattering_by_density_of_states_microvolt_per_K": {"300 K": [-441, -248, -88, -17], "600 K": [-532, -336, -152, -35], "900 K": [-584, -387, -196, -54]}, "seebeck_coefficient_by_axis_microvolt_per_K": {"a": {"300 K": [-488, -292, -120, -30], "600 K": [-578, -381, -192, -59], "900 K": [-632, -434, -241, -86]}, "c": {"300 K": [-494, -298, -122, -31], "600 K": [-581, -384, -194, -59], "900 K": [-633, -436, -242, -86]}}, "conductivity_over_relaxation_time_1e18_per_ohm_m_s": {"300 K": [0.073, 0.73, 7.2, 65], "600 K": [0.071, 0.71, 7.0, 65], "900 K": [0.069, 0.69, 6.9, 64]}, "conductivity_over_relaxation_time_by_axis_1e18_per_ohm_m_s": {"a": {"300 K": [0.074, 0.74, 7.3, 65], "600 K": [0.072, 0.72, 7.1, 65], "900 K": [0.07, 0.7, 6.9, 64]}, "c": {"300 K": [0.069, 0.7, 7.0, 64], "600 K": [0.069, 0.69, 6.9, 64], "900 K": [0.068, 0.68, 6.8, 63]}}, "fermi_level_above_the_conduction_band_bottom_eV": {"300 K": [-0.08, -0.01, 0.08, 0.36], "600 K": [-0.21, -0.09, 0.05, 0.35], "900 K": [-0.37, -0.19, 0.0, 0.34]}, "conductivity_mass_in_electron_masses": {"300 K": [0.39, 0.39, 0.39, 0.43], "600 K": [0.4, 0.4, 0.4, 0.44], "900 K": [0.41, 0.41, 0.41, 0.44]}, "seebeck_mass_in_electron_masses": {"300 K": [0.97, 0.97, 0.97, 1.0], "600 K": [0.97, 0.97, 0.97, 1.0], "900 K": [0.98, 0.98, 0.98, 1.0]}, "highest_power_factor_over_relaxation_time_1e10_W_per_m_K2_s": {"300 K": 10, "600 K": 28, "900 K": 51}, "doping_at_that_power_factor_per_cm3": {"300 K": 8e+19, "600 K": 2e+20, "900 K": 4e+20}, "seebeck_coefficient_at_that_power_factor_microvolt_per_K": {"300 K": -133, "600 K": -133, "900 K": -134}, "gap_of_these_bands_eV": 2.88}, "ground_state": {"method": "r²SCAN+rVV10", "program": "dft", "energy_above_hull_meV_per_atom": 9, "magnetic_order": "none"}, "notes_on_the_results": {"notes": ["The bands are r²SCAN's, corrected by a fit to HSE06's own levels at 54 k-points. Near the edges the fit misses a point that is left out of it by about 1 meV, on average.", "The bands have a gap of 2.88 eV, against a gap of 2.39 eV in r²SCAN with spin–orbit coupling.", "Within 0.3 eV of their bottom, the conduction bands have minima at Γ (one valley) and at M (one valley, shared by 2 bands, 0.01 eV higher). Valleys with a barrier of under 15 meV between them count as one. Where two bands cross, the interpolation can make the crossing look like a valley.", "The sums count the calculated bands' states within 1.2 eV of the band edges, with BoltzTraP2's limit on the Fermi function's argument (fd._FD_XMAX) set to 60. For the second set, our script finds the mean squared velocity at each energy in bins of 0.005 meV, on up to eight randomly shifted k-meshes.", "BoltzTraP2 interpolated the bands from 647 k-points that symmetry leaves distinct, and misses further points near the edges by about 1 meV. The crystal's lattice planes lie up to 11.7 Å apart, so each k-point near a band edge was put on a line of 16 across the zone, at right angles to those planes. As a check, the sums were repeated with lines of half as many, and with a Fourier series that is smoother from one line to the next, each time with other random shifts. That changes the given tables of Seebeck coefficients and conductivities by 2% or less, with a coefficient's size taken as at least 86 μV/K and at most 500."]}, "run_times": {"this_property": ["r²SCAN single point, 2 runs (8 atoms): 9 s (50 k-points) and 10 s (196 k-points) on 4 vCPUs (AMD EPYC).", "r²SCAN single point with band energies, 2 runs (8 atoms, 50 k-points): 8 s (bands at 8 k-points) and 13 s (bands at 40 k-points) on 4 vCPUs (AMD EPYC).", "r²SCAN+SOC single point with band energies, 3 runs (8 atoms, 50 k-points): from 11 s (bands at 30 k-points) to 21 s (bands at 86 k-points) on 16 vCPUs, summing to 50 s.", "r²SCAN+SOC single point with band energies, 2 runs (8 atoms, 50 k-points, bands at 6 k-points): 9 to 18 s each on 4 vCPUs.", "Gaussian-process model of a hybrid's correction to the bands, 3 runs: 1 s each on 4 vCPUs (Intel Xeon), summing to 3 s.", "HSE06+SOC single point with band energies, 2 runs (8 atoms, 16 k-points, light settings): 57 s (bands at 20 k-points) and 86 s (bands at 28 k-points) on 16 vCPUs (AMD EPYC).", "r²SCAN+SOC single point with band energies, 4 runs (8 atoms, 50 k-points, bands at 120 k-points): 32 to 51 s each on 16 vCPUs (Intel Xeon), summing to 2.7 min.", "BoltzTraP2, band interpolation and Boltzmann transport, 3 runs (8 atoms, 12 bands): from 20 s (358 irreducible k-points) to 26 s (647 irreducible k-points) on 4 vCPUs (AMD EPYC), summing to 70 s.", "BoltzTraP2, band interpolation and search for valleys (8 atoms, 12 bands, 173 irreducible k-points): 11 s on 4 vCPUs (AMD EPYC).", "Together these used 1.8 vCPU-hours."]}}